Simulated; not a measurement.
{"formula": "La4Ru3", "space_group": "C2/m", "property": "electric field gradients and quadrupole couplings", "method": {"name": "r²SCAN", "program": "dft", "known_error": "In our tests on 74 crystals, 83 quadrupole couplings of various elements lay typically 10% from the measured ones, and within 25% four times in five, though small ones can be far off."}, "notes": ["The gradients are for atoms at rest. Vzz is the tensor's principal value of largest size. A coupling is the size of eQVzz/h, for the isotope's tabulated quadrupole moment Q (Stone, IAEA, INDC(NDS)-0833, 2021). A site's number counts its element's sites in the structure's order."], "caution": "Some of these results are doubtful; see the notes after them.", "values": {"sites": {"La1": {"Vzz_1e21_V_per_m2": 17.6, "asymmetry": 0.21, "Vzz_axis": "towards a neighbouring Ru", "isotope": "139La", "quadrupole_coupling_size_MHz": 87.8, "highest_NQR_line_MHz": 18.7}, "La2": {"Vzz_1e21_V_per_m2": -18.2, "asymmetry": 0.57, "Vzz_axis": "along b", "isotope": "139La", "quadrupole_coupling_size_MHz": 90.5, "highest_NQR_line_MHz": 18.7}, "La3": {"Vzz_1e21_V_per_m2": 7.91, "asymmetry": 0.32, "Vzz_axis": "at 61° to its shortest bond (to Ru)", "isotope": "139La", "quadrupole_coupling_size_MHz": 39.4, "highest_NQR_line_MHz": 8.36}, "Ru1": {"Vzz_1e21_V_per_m2": 7.87, "asymmetry": 0.61, "isotope": "101Ru", "quadrupole_coupling_size_MHz": 87.5, "highest_NQR_line_MHz": 24.7}, "Ru2": {"Vzz_1e21_V_per_m2": -8.68, "asymmetry": 0.77, "isotope": "101Ru", "quadrupole_coupling_size_MHz": 96.5, "highest_NQR_line_MHz": 26.5}}}, "structure": {"cell": {"a": 8.246, "b": 15.601, "c": 6.21, "beta": 120.02}, "sites": [["La", "4g", 0, 0.1758, 0], ["La", "4i", 0.3053, 0, 0.1831], ["La", "8j", 0.2375, 0.3611, 0.3339], ["Ru", "4i", 0.0074, 0, 0.2653], ["Ru", "8j", 0.1169, 0.299, 0.7382]], "relaxed_in": "r²SCAN", "starting_structure": "a calculated one, made by putting other elements into a structure from the Materials Project or the Crystallography Open Database and relaxing it with the learned potential PET-OMat"}, "ground_state": {"method": "r²SCAN", "program": "dft", "energy_above_hull_meV_per_atom": 40, "magnetic_order": "none"}, "notes_on_the_results": {"notes": ["At Ru1 and Ru2, a coarser mesh of k-points may change the gradient by up to a quarter, or by 0.04 × 10²¹ V/m² where it is small."]}, "run_times": {"this_property": ["r²SCAN single point with electric field gradients, 2 runs (14 atoms): 19 s (288 k-points) and 34 s (576 k-points) on 16 vCPUs (AMD EPYC)."]}}